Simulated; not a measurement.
{"formula": "Sr3Zn2In4", "space_group": "C2/m", "property": "optical response and colour of a metal", "method": {"name": "r²SCAN", "program": "dft", "known_error": "In our tests on 21 metals, its reflectance near 633 nm missed the measured one by 4 percentage points in the median, but by 19 to 28 in copper, TiN and AuAl₂, and in an earlier test by 38 in VN."}, "notes": ["The spectrum is that of independent particles, without local fields or spin–orbit coupling. The free electrons' damping isn't calculated, but taken as 0.1 eV. The transitions between bands are smeared by 0.1 eV, and their lifetimes, which would smooth peaks and dips, are left out.", "A reflectance is a flat surface's at normal incidence, and the colour is that of its mirror reflection in daylight. They and ε are means over polarisations. The film is free-standing and has that mean ε, and the sunlight is AM1.5G. The sphere is far smaller than the wavelength, and a value for a range is a mean over photon energy.", "The lowest plasmon is taken as the first energy at which ε₁ rises through zero with an ε₂ under 2, or under 5 if that zero is sharp. The strongest peak of energy loss can lie far higher. Over 8 eV ε₁ often grazes zero, so the plasmon can be many eV wide, and another zero could have counted. Its energy hasn't been tested against measurement."], "caution": "The crystal's structure or ground state is in some doubt; see the notes after the results.", "values": {"unscreened_plasma_energy_of_free_electrons_eV": 3.31, "least_unscreened_plasma_energy_over_polarisations_eV": 2.8, "polarisation_of_plasmon_and_onset": "in the direction in which the crystal conducts best", "lowest_plasmon_eV": 10.75, "interband_onset_eV": null, "reflectance_percent": {"450 nm": 51, "550 nm": 55, "633 nm": 58, "650 nm": 58}, "permittivity_at_633_nm": {"ε1": -4.2, "ε2": 19}, "interband_ε2": {"0.5 eV": 42, "0.75 eV": 31, "1 eV": 25, "1.25 eV": 29, "1.5 eV": 24, "2 eV": 18, "3 eV": 11, "5 eV": 3.8}, "plasmonic_quality_−ε1/ε2_at_633_nm": 0.22, "colour_CIELAB": {"L*": 79, "a*": 1, "b*": 4, "C*": 4}, "sunlight_absorbed_by_an_opaque_piece_percent": 43, "daylight_through_a_10_nm_film_percent": 27, "width_of_hyperbolic_range_eV": 0.0, "absorption_of_a_small_sphere_in_water_um2_per_um3": {"400 to 700 nm": 19, "700 to 1350 nm": 5.5}, "mean_interband_ε2_from_800_to_2500_nm": 30}, "structure": {"cell": {"a": 11.775, "b": 4.848, "c": 9.413, "beta": 106.59}, "sites": [["Sr", "2a", 0, 0, 0], ["Sr", "4i", 0.362, 0, 0.318], ["Zn", "4i", 0.3389, 0, 0.6728], ["In", "4i", 0.095, 0, 0.4149], ["In", "4i", 0.276, 0, 0.9293]], "relaxed_in": "r²SCAN", "starting_structure": "a calculated one from the Alexandria database"}, "ground_state": {"method": "r²SCAN", "program": "dft", "energy_above_hull_meV_per_atom": 27, "magnetic_order": "none"}, "notes_on_the_results": {"notes": ["The free electrons' plasma energy is 3.31 eV (3.8 along b, 3.3 at 22° from a and 2.8 at 39° from c). The plasmon is given for light polarised in the direction in which the crystal conducts best. That polarisation's ε₁ first rises through zero at 1.01 eV, but with an ε₂ of 24 that is too damped to count as a plasmon. The lowest zero that is sharp, or has little loss, is the plasmon at 10.75 eV.", "For light polarised in the direction in which the crystal conducts best, the ε₂ of the transitions between bands is already over 1 at 0.3 eV, the lowest energy that is looked at, so no onset is given. A clear window, in which it stays under 1 just above the plasmon, is looked for only where the plasmon lies under 5 eV.", "At 633 nm, depending on the polarisation, the reflectance runs from 56 to 60%, a contrast of 4 points.", "The absorption of a small sphere of it in water has no strong, clear peak between 0.5 and 5 eV, but rises to 126 μm² per μm³ by 5 eV. The sphere's plasmon needs ε₁ near −3.5 and a small ε₂.", "From 0.70 eV to 1.22 eV, ε₁ is negative for one polarisation and positive for another, and that is the widest of several such stretches. But to count as hyperbolic it has to be larger in size than ε₂ in both, and no such range is 0.05 eV wide. Within that stretch it comes nearest at 0.82 eV, where ε is −14 + 32i along b and 7.9 + 17i at 27° from a.", "The remaining notes are on the crystal's structure and ground state.", "Started from a learned potential's guess instead, DFT relaxes the crystal into another form, with space group C2/m and 28.00 Å³ per atom, which is 15 meV per atom lower.", "Another structure of this formula, one from Alexandria in space group C2/m too but with its atoms arranged differently, lies 15 meV per atom below the crystal."]}, "run_times": {"this_property": ["r²SCAN single point with independent-particle optics (9 atoms, 240 k-points, 140 bands, k·p interpolation between the k-points): 2.8 min on 4 vCPUs (AMD EPYC)."]}}